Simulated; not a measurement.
{"formula": "Y2NiB4O10", "space_group": "P2_1/c", "property": "lattice thermal conductivity", "of": {"temperature_K": 300}, "method": {"name": "the phonons' Boltzmann equation with three-phonon, four-phonon and isotope scattering but none by spins, and wave-like tunnelling between branches, on forces from r²SCAN+U", "program": "The DFT code, phono3py 4.13 and FourPhonon 1.3, with our own scripts for the force constants", "known_error": "In our test of r²SCAN near 300 K on 44 crystals that are bonded in three dimensions, it lay typically 13% above single crystals' measured values and 50% above polycrystals', and one in ten was off by a factor of 2. None of those was a metal or a magnet, or held hydrogen."}, "notes": ["The conductivity is a mean over directions, for the perfect lattice as it is at 0 K, whether or not that survives to this temperature.", "The force constants were fitted to the forces in 70 randomly displaced supercells, with Born charges found by perturbation theory with PBEsol+U, on the crystal as relaxed in that, with a U of 6.2 eV on Ni.", "The forces are those of the ferromagnetic state that was calculated, at 0 K. Heat that the spins carry is left out, and so is their scattering of phonons. That scattering would lower the lattice's part, above all where the spins are disordered. In our test at 300 K, MnF₂, MnO and MnTe, and NiO and Fe₂O₃ with a U, came out at 0.7 to 1.4 times their measured conductivities, but Cr₂O₃ at 3.4 times.", "The strongest bonds set the cubic forces' share, which says little of a loosely held atom.", "The carriers' medians are weighted by the heat that each mode carries, and that of the free path needn't be the product of the other two. These medians follow whichever modes still carry the heat, so more scattering can raise them.", "Branches are counted from the lowest at each wavevector.", "The phonons' mesh has 135 wavevectors, and a listed mode's share of the heat is that of all its equivalent wavevectors together. The modes nearest Γ also stand for the longer waves that the mesh misses, so their shares, and those of the lowest frequencies, depend on the mesh.", "Tunnelling between branches is in the conductivity, and is left out of the shares of the heat and of the medians.", "The crystal is taken as perfectly ordered, and any mixing of its elements on one kind of site, as in a solid solution, would usually lower the conductivity, and greatly if their masses differ widely.", "The heat capacity and the diffusivity too are the vibrations' alone.", "Wavevectors q are in the reciprocal axes of the conventional cell.", "The remaining notes are on the crystal's structure and ground state.", "In our tests on oxides of divalent Mn or Ni, the gap in r²SCAN with a U was mostly too narrow, by up to 1.8 eV.", "r²SCAN+U can choose the wrong magnetic order, or give one to a crystal that really has none."], "caution": "Some of these results are doubtful; see the notes after them.", "values": {"conductivity_W_per_m_K": 12, "conductivity_by_axis_W_per_m_K": null, "isotopically_pure_conductivity_W_per_m_K": 12, "conductivity_in_100_nm_grains_W_per_m_K": 6.8, "frequency_below_which_heat_is_carried_in_100_nm_grains_cm-1": {"50%": 116, "90%": 361}, "percent_of_heat_by_the_lowest_three_branches_in_100_nm_grains": 58, "lattice_thermal_diffusivity_mm2_per_s": 4.5, "isochoric_heat_capacity_MJ_per_m3_K": 2.7, "heat_carriers": {"median_free_path_nm": 69, "median_speed_km_per_s": 4.5, "median_lifetime_ps": 16, "percent_of_heat_capacity_that_carries_half_the_heat": 0.61}, "frequency_below_which_heat_is_carried_cm-1": {"50%": 82, "90%": 221}, "percent_of_heat_by_frequency_cm-1": {"0 to 50": 10, "50 to 100": 49, "100 to 150": 23, "150 to 200": 5, "200 to 250": 3, "250 to 300": 2, "300 to 350": 1, "350 to 400": 1, "over 400": 5}, "percent_of_heat_by_branch": {"1": 27, "2": 30, "3": 17, "4": 3, "5": 6, "6": 1, "7 to 102": 16}, "modes_that_carry_the_most_heat": [{"branch": 1, "at": "q = (1/9, 1/5, 0)", "equivalent_wavevectors": 4, "frequency_cm-1": 60, "speed_km_per_s": 4.5, "lifetime_ps": 62, "percent_of_heat": 6.3}, {"branch": 3, "at": "q = (1/9, 0, 0)", "equivalent_wavevectors": 2, "frequency_cm-1": 71, "speed_km_per_s": 8.4, "lifetime_ps": 34, "percent_of_heat": 5.9}, {"branch": 3, "at": "q = (0, 1/5, 0)", "equivalent_wavevectors": 2, "frequency_cm-1": 76, "speed_km_per_s": 7.7, "lifetime_ps": 28, "percent_of_heat": 4.9}, {"branch": 2, "at": "q = (0, 1/5, 0)", "equivalent_wavevectors": 2, "frequency_cm-1": 48, "speed_km_per_s": 5.0, "lifetime_ps": 62, "percent_of_heat": 4.4}, {"branch": 1, "at": "q = (0, 0, 1/3)", "equivalent_wavevectors": 2, "frequency_cm-1": 61, "speed_km_per_s": 4.8, "lifetime_ps": 42, "percent_of_heat": 4.0}, {"branch": 2, "at": "q = (1/9, 1/5, 0)", "equivalent_wavevectors": 4, "frequency_cm-1": 64, "speed_km_per_s": 4.8, "lifetime_ps": 28, "percent_of_heat": 3.2}, {"branch": 2, "at": "q = (1/9, 0, 0)", "equivalent_wavevectors": 2, "frequency_cm-1": 43, "speed_km_per_s": 5.1, "lifetime_ps": 48, "percent_of_heat": 3.1}, {"branch": 2, "at": "q = (0, 0, 1/3)", "equivalent_wavevectors": 2, "frequency_cm-1": 62, "speed_km_per_s": 5.1, "lifetime_ps": 23, "percent_of_heat": 2.5}], "heat_capacity_weighted_anharmonic_linewidth_percent_of_frequency": 0.92, "cubic_forces_at_classical_thermal_displacements_percent_of_harmonic": 11, "four_phonon_percent_of_heat_carrying_phonons_scattering": 2, "tunnelling_percent_of_conductivity": 4}, "structure": {"cell": {"a": 4.516, "b": 7.241, "c": 9.372, "beta": 91.37}, "sites": [["Y", "4e", 0.0041, 0.1011, 0.6653], ["Ni", "2a", 0, 0, 0], ["B", "4e", 0.4639, 0.0966, 0.1601], ["B", "4e", 0.4716, 0.7363, 0.0856], ["O", "4e", 0.2236, 0.5964, 0.3344], ["O", "4e", 0.2509, 0.6095, 0.0401], ["O", "4e", 0.3222, 0.5913, 0.6423], ["O", "4e", 0.3285, 0.1714, 0.2939], ["O", "4e", 0.3326, 0.2061, 0.0362]], "relaxed_in": "r²SCAN+U (U = 2.4 eV on Ni)", "starting_structure": "a guess, made by putting other elements into another crystal's structure, and relaxing or resizing it with learned potentials"}, "ground_state": {"method": "r²SCAN+U", "program": "dft", "energy_above_hull_meV_per_atom": 0, "magnetic_order": "ferromagnetic", "kind_of_order_is_decided_in_this_method": false}, "notes_on_the_results": {"notes": ["The values by direction aren't settled, since the mesh of phonons is too coarse for them.", "The conductivity would be 2% higher without four-phonon scattering, and unchanged in the relaxation-time approximation.", "Our own correction for the longest sound waves, which phono3py's mesh samples poorly, gives 20% of the conductivity.", "The grains' walls are taken to scatter every phonon. The conductivity in grains includes 0.53 W/(m K) of tunnelling, which was calculated again with the walls' scattering added to the modes' widths.", "Tunnelling isn't calculated again for the mean values without four-phonon scattering and with one isotope of each element, but is held at 0.53 W/(m K).", "By the fitted force constants, the lowest optical mode at Γ is 137 cm⁻¹, with 88% of its kinetic energy on Y; and the lowest mode of the waves that double the cell, at q = (0, 0, 1/2), is 87 cm⁻¹, moving the atoms mostly along b, with 49% of its kinetic energy on Y, 28% on O and 16% on Ni. A mode can be low because its atoms are heavy, so these shares needn't show which atom is held most loosely.", "A separate calculation of its harmonic spectrum, by frozen waves, found no imaginary mode at its own wavevectors.", "The remaining notes are on the crystal's structure and ground state.", "The magnetic order is undecided, since the lowest states are too close to rank with confidence.", "The gap depends on the order: in r²SCAN+U and on the same k-points, another state, with opposed spins and no net moment, has a gap that is 0.09 eV wider."]}, "run_times": {"this_property": ["Drawing of randomly displaced supercells: 4 s on 4 vCPUs (Intel Xeon).", "r²SCAN+U single point, 74 runs (spin-polarised): from 12 s (102 atoms, 3 k-points) to 88 s (170 atoms, 6 k-points) on 16 vCPUs (Intel Xeon), summing to 54 min.", "PBEsol+U single point (34 atoms, 36 k-points, spin-polarised): 26 s on 4 vCPUs (Intel Xeon).", "PBEsol+U single point (34 atoms, 120 k-points, spin-polarised): 21 s on 16 vCPUs (Intel Xeon).", "PBEsol+U relaxation (34 atoms, 36 k-points, spin-polarised, 6 steps): 19 s on 16 vCPUs (Intel Xeon).", "PBEsol+U single point with band energies, 3 runs (34 atoms, 120 k-points, spin-polarised): from 26 s (bands at 10 k-points) to 50 s (bands at 90 k-points) on 16 vCPUs (Intel Xeon), summing to 1.8 min.", "PBEsol+U DFPT permittivity and Born charges with their ground state (34 atoms, 36 k-points, further k-points of its own for the field's response, spin-polarised): 80 s on 16 vCPUs (Intel Xeon).", "phono3py and FourPhonon, phonon Boltzmann transport with three-phonon scattering and randomly sampled four-phonon processes, after a fit of force constants to given forces (34 atoms, 135 three-phonon q-points): 11 min on 16 vCPUs (AMD EPYC).", "Together these used 19 vCPU-hours."]}}